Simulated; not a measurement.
{"formula": "SrSe", "space_group": "Fm-3m", "property": "the optical frequencies, with the atoms that move in each", "method": {"name": "lattice dynamics at Γ, starting from the crystal as relaxed in r²SCAN0", "program": "our DFT code", "run_in": "r²SCAN0", "as_run": ["Our DFT code calculated the vibrations at Γ by perturbation theory in r²SCAN0, for the relaxed crystal."], "in_general": "The harmonic frequencies at the zone centre of the primitive cell are calculated in the ground state's own method and magnetic order, for a metal or an insulator. They leave out the longitudinal shift, anharmonicity and the rest of the zone, so they can't show that a crystal is stable. Against 15 or more crystals' measurements, r²SCAN's and HSE06's highest frequency was typically 2 or 3% off, more if soft. Our DFT code gives the force constants, or VASP the forces on displaced atoms, from which our own scripts take them. The scripts impose the crystal's symmetry and the acoustic sum rule, and find the modes."}, "notes": ["Our DFT code calculated the vibrations at Γ by perturbation theory in r²SCAN0, for the relaxed crystal."], "structure": {"cell": {"a": 6.259}, "sites": [["Sr", "4a", 0, 0, 0], ["Se", "4b", 0.5, 0.5, 0.5]], "relaxed_in": "r²SCAN0", "starting_structure": "a measured one from the Crystallography Open Database"}, "values": {"lowest_optical_vibration_at_Γ_in_cm⁻¹": 139, "highest_vibration_at_Γ_without_the_longitudinal_shift_in_cm⁻¹": 139}, "notes_on_the_results": {"notes": ["Optical vibrations at Γ in cm⁻¹: 139 (×3). Its kinetic energy is 53% Se and 47% Sr. In a polar crystal these are the transverse frequencies.", "Each element's frequency in cm⁻¹, if one of its atoms moved in every primitive cell, all in step, with the other atoms held, as a root mean square over sites and directions: Sr 95 and Se 101. The root mean square of all the frequencies at Γ, with the three acoustic ones as zero, is 98 cm⁻¹."]}, "run_times": {"this_calculation": ["Our DFT code, r²SCAN0 DFPT Γ-point phonons with their ground state (2 atoms, 5×5×5 k-mesh): 75 s on 16 vCPUs (Intel Xeon)."]}}